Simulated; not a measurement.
{"film": "amorphous In–Ga–Zn oxide (In:Ga:Zn = 3:1:1)", "defect": "an oxygen vacancy", "method": "Plane-wave PAW DFT in VASP 6.6.1, with the potentials In_d, Ga_d_GW, Zn, O and H, at 450 eV, in a periodic amorphous cell of about 72 metal atoms, made self-consistent at the one k-point (¼, ¼, ¼). Each run begins with a rough one in PBEsol, which in a charged cell gives a BRMIX warning, as it starts from neutral atoms. Every run is a single point at a structure that r²SCAN relaxed in our DFT code, in a cell that a learned potential had quenched. A defect's structure is a minimum from a search about one site. It needn't be the lowest there, nor its charge the stable one. The cell has one defect for about 100 O, and a uniform background cancels any charge. Its O are matched to the perfect film's by the least movement, which also names any vacant site, and a distance from the defect is from the nearest of that site and its H. The O K edge is the absorption of X-rays by one O's 1s electron, in the dipole approximation, as the mean of three polarisations. The cell is made self-consistent, without spin, with a whole 1s electron or half of one taken from that O and from the cell, in the meta-GGA r²SCAN or LAK. With that density held, the empty levels are found at four special k-points. A line's energy is its level, plus the cost in total energy of the whole hole in the same functional, plus one constant for each method, which puts crystalline ZnO's highest peak at 537.6 eV, the median of seven published spectra, which span 1.1 eV. Lines are Gaussians, 1 eV wide at half height, and there are no vibrations or excitations of a second electron. Everything is for 528 to 548 eV. The edge is where the cross-section first reaches 0.25 Mb, the mean energy is weighted by it, and a peak is a maximum that stands out by 3% of the highest. An initial-state shift is the depth of r²SCAN's 1s level with no hole, less the mean in the perfect cell. For that, the levels of the half of the atoms that lie furthest from the defect are aligned with the perfect cell's. The O is the hydroxyl's, or at a vacancy the one within 4 Å whose level the vacancy changes most, up or down. It's compared with the O at the same site of the perfect film. A film's spectrum would be the mean over all its O. The initial-state shifts aren't corrected for the charged defect's periodic images or background. In, Ga and Zn count as bonded to O within 2.65, 2.35 and 2.5 Å, and to H within 2.45, 2.2 and 2.25, and H to O within 1.3.", "film's_making": "The film is modelled by 8 cubic, periodic and stoichiometric cells of 168 atoms, with no surface and no hydrogen of their own. A learned potential cooled each from a melt, at 10 K/ps from 1,900 to 700 K, at no pressure. r²SCAN relaxed the cells to zero pressure, though a cube keeps a shear stress of about 1 GPa, and aged them: it put a vacancy (neutral, and +2) or a proton at each O, or a hydride beside each metal atom, relaxed, undid that and relaxed again, and kept any form that was over 0.04 eV lower with no O–O or metal–metal bond. A wider search can still find lower ones. A sputtered or ALD film isn't made so, and its structure may differ.", "known_errors": "At three sites in r²SCAN with a whole hole, a 3×3×3 mesh in place of the four k-points changed the cross-section by 1% on average, and moved the edge and peaks by at most 0.1 eV, though a faint peak can come or go. No larger cell was tried, and no second code has repeated a spectrum.", "lab_check": "Six measured peaks of crystalline β-Ga₂O₃, In₂O₃ and Mg(OH)₂ were compared with our nearest ones. On the scale that we had fixed beforehand, from the highest peaks of ZnO and MgO, r²SCAN's with a whole hole were 1.0 eV off on average, or 30% of the peaks' spacing, which misses our bar of 15%. That matched different peaks of MgO, so after seeing the spectra we set the scale here on ZnO alone. On it the miss is 0.5 eV (15%) with a whole hole in either functional, which is no fresh test. Half a hole does as well on the oxides, but gives no separate first peak in the hydroxide. The heights weren't checked, and we found no measured spectrum of a film like these or of a defect.", "series": "O K edges: oxygen vacancies in amorphous In–Ga–Zn oxide (In:Ga:Zn = 3:1:1)", "cell": {"name": "cell 6, site 152", "atoms_with_no_defect": "In42 Ga14 Zn14 O98", "side_Å": 13.04, "film's_density_g/cm³": 6.27}, "charge": "+2", "metals_about_the_vacant_site_in_the_perfect_film": "In3Zn", "atoms_within_4_Å_of_the_defect_or_described_below,_by_their_numbers_in_this_cell,_xyz_in_Å": "the vacant site: 0.00 0.00 0.00; O 150: 0.04 -0.82 2.31; In 25: 1.56 0.54 1.84; O 147: -1.60 -0.05 -1.90; In 34: -1.38 -1.90 1.09; O 128: 2.47 0.93 -0.15; Zn 67: -0.99 2.40 0.56; O 117: 2.03 -1.91 0.12; O 124: 0.74 2.46 1.26; In 30: 2.33 -0.71 -1.63; O 163: -0.90 -2.78 -0.67; O 94: -0.22 2.64 -1.54; O 86: -2.74 1.79 0.49; In 5: -0.32 1.14 -3.15; O 126: -3.20 -0.92 0.90; O 131: 1.04 -1.90 -2.70; In 38: 1.79 2.85 -0.87; In 23: -3.39 0.33 -0.92; O 88: 1.75 0.86 -2.98; In 41: -1.18 -1.80 -2.94; Zn 66: 1.01 -3.51 0.03; Zn 65: -0.64 0.32 3.92", "about_this_form": ["A wider search in r²SCAN has since found a lower form at this site and charge."], "O": "atom 150", "is": "the most changed O within 4 Å", "neighbours_(and_how_many_O_each_metal_has)": "Zn at 2.05 Å (4 O), Zn at 2.08 Å (4 O), In at 2.10 Å (5 O), In at 2.16 Å (4 O)", "from_the_defect_Å": 2.46, "in_the_perfect_film": "Zn at 1.94 Å (4 O), Zn at 1.96 Å (4 O), In at 2.09 Å (6 O), In at 2.29 Å (5 O)", "moved_from_there_Å": 0.28, "initial-state_shift_in_r²SCAN_eV": 0.93, "of_which_the_change_from_the_perfect_film_eV": 0.95, "absorption_in_the_perfect_film": {"cross-section_in_Mb_at_every_0.5_eV_from_528_eV": {"r²SCAN, whole hole": "0.00 0.00 0.00 0.00 0.00 0.01 0.05 0.16 0.33 0.52 0.72 0.87 1.01 1.05 0.95 0.80 0.65 0.57 0.61 0.71 0.74 0.67 0.60 0.59 0.56 0.47 0.39 0.38 0.43 0.45 0.41 0.39 0.39 0.42 0.45 0.44 0.39 0.36 0.37 0.38 0.38", "r²SCAN, half a hole": "0.00 0.00 0.00 0.00 0.01 0.05 0.12 0.21 0.33 0.52 0.69 0.80 0.96 1.08 1.05 0.93 0.76 0.70 0.79 0.87 0.85 0.82 0.81 0.78 0.68 0.55 0.51 0.53 0.54 0.50 0.47 0.45 0.48 0.54 0.54 0.48 0.43 0.43 0.43 0.42 0.40", "LAK, whole hole": "0.00 0.00 0.00 0.00 0.00 0.01 0.06 0.18 0.35 0.55 0.77 0.94 1.04 1.01 0.89 0.74 0.58 0.53 0.60 0.69 0.70 0.62 0.55 0.54 0.52 0.45 0.37 0.37 0.41 0.44 0.40 0.38 0.38 0.42 0.44 0.42 0.38 0.35 0.36 0.37 0.38"}, "peaks_in_eV_(and_Mb)": {"r²SCAN, whole hole": "534.3 (1.05), 537.9 (0.74), 542.4 (0.45), 545.0 (0.45)", "r²SCAN, half a hole": "534.6 (1.09), 537.6 (0.87), 544.7 (0.55)", "LAK, whole hole": "534.1 (1.05), 537.8 (0.71), 542.4 (0.44), 545.0 (0.44)"}, "edge_eV": {"r²SCAN, whole hole": 531.79, "r²SCAN, half a hole": 531.68, "LAK, whole hole": 531.71}, "mean_energy_eV": {"r²SCAN, whole hole": 538.63, "r²SCAN, half a hole": 538.81, "LAK, whole hole": 538.55}}, "absorption_with_the_defect": {"cross-section_in_Mb_at_every_0.5_eV_from_528_eV": {"r²SCAN, whole hole": "0.00 0.00 0.00 0.00 0.00 0.01 0.06 0.15 0.41 0.72 0.91 1.12 1.17 1.04 0.88 0.84 0.72 0.53 0.45 0.53 0.72 0.76 0.56 0.43 0.42 0.42 0.35 0.29 0.29 0.32 0.36 0.39 0.41 0.41 0.44 0.54 0.57 0.51 0.44 0.40 0.41", "r²SCAN, half a hole": "0.00 0.00 0.00 0.00 0.01 0.03 0.10 0.24 0.45 0.61 0.82 1.07 1.26 1.27 1.14 1.03 0.83 0.62 0.58 0.76 0.96 0.85 0.67 0.62 0.60 0.52 0.39 0.35 0.37 0.40 0.42 0.44 0.44 0.44 0.54 0.63 0.60 0.53 0.49 0.49 0.49", "LAK, whole hole": "0.00 0.00 0.00 0.00 0.00 0.03 0.08 0.18 0.47 0.80 1.01 1.15 1.07 0.93 0.83 0.80 0.66 0.47 0.42 0.52 0.71 0.72 0.53 0.42 0.42 0.41 0.34 0.27 0.27 0.31 0.35 0.38 0.41 0.41 0.44 0.53 0.56 0.48 0.41 0.38 0.40"}, "peaks_in_eV_(and_Mb)": {"r²SCAN, whole hole": "533.8 (1.18), 538.3 (0.78), 545.9 (0.57)", "r²SCAN, half a hole": "534.2 (1.29), 538.0 (0.96), 545.6 (0.63)", "LAK, whole hole": "533.5 (1.15), 538.3 (0.75), 545.8 (0.56)"}, "edge_eV": {"r²SCAN, whole hole": 531.74, "r²SCAN, half a hole": 531.53, "LAK, whole hole": 531.66}, "mean_energy_eV": {"r²SCAN, whole hole": 538.52, "r²SCAN, half a hole": 538.61, "LAK, whole hole": 538.43}}, "change_from_the_perfect_film_eV": {"edge": {"r²SCAN, whole hole": -0.05, "r²SCAN, half a hole": -0.16, "LAK, whole hole": -0.06}, "mean energy": {"r²SCAN, whole hole": -0.12, "r²SCAN, half a hole": -0.2, "LAK, whole hole": -0.13}}, "run_times": ["r²SCAN ground state, with core levels and field gradients, in VASP, 2 runs (167 to 168 atoms): 636 to 889 s each on 16 vCPUs (AMD EPYC, Intel Xeon).", "r²SCAN single point with a core hole, and its absorption at that density, in VASP, 2 runs (167 to 168 atoms): 1,587 to 2,491 s each on 16 vCPUs (AMD EPYC, Intel Xeon).", "r²SCAN single point with half a core hole, and its absorption at that density, in VASP, 2 runs (167 to 168 atoms): 2,937 to 3,678 s each on 16 vCPUs (AMD EPYC).", "LAK single point with a core hole, and its absorption at that density, in VASP, 2 runs (167 to 168 atoms): 1,710 to 3,312 s each on 16 vCPUs (AMD EPYC).", "LAK ground state, with core levels and field gradients, in VASP, 2 runs (167 to 168 atoms): 737 to 1,070 s each on 16 vCPUs (AMD EPYC, Intel Xeon)."]}